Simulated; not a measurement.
{"formula": "BaPm2F8", "space_group": "C2/m", "property": "band gap", "method": {"name": "HSE06, without phonons or spin–orbit coupling", "program": "our DFT code"}, "notes": ["Real 4f levels can lie within the gap, and absorb light below it.", "Coordinates of k are in the reciprocal axes of the conventional cell.", "The remaining notes are on the crystal's structure and ground state.", "Pm is calculated as trivalent, with its 4f electrons held in the core, so their moment and levels are left out. Its PAW file is pslibrary's, regenerated with an added f projector that was set by agreement with VASP."], "structure": {"cell": {"a": 7.172, "b": 10.75, "c": 4.359, "beta": 100.92}, "sites": [["Ba", "2a", 0, 0, 0], ["Pm", "4h", 0, 0.3232, 0.5], ["F", "4g", 0, 0.2516, 0], ["F", "4i", 0.3842, 0, 0.2123], ["F", "8j", 0.1866, 0.1376, 0.5643]], "relaxed_in": "r²SCAN", "starting_structure": "a guess, made by putting other elements into another crystal's structure, and relaxing or resizing it with learned potentials"}, "values": {"band_gap_eV": 9.24, "gap_type": "direct", "valence_top_at": "Γ", "conduction_bottom_at": "Γ", "least_direct_gap_eV": 9.24}, "ground_state": {"method": "r²SCAN", "program": "our DFT code", "energy_above_hull_meV_per_atom": 7, "band_gap_eV": 7.76, "magnetic_order_without_4f_moments": "none"}, "notes_on_the_results": {"notes": ["The valence bands are as high at the zone-boundary point k = (0, 1, 0.5), to within 0.01 eV."], "on_the_method": {"known_error": "In our tests on 19 halides to which it gave over 6 eV, HSE06 was 2 eV narrower than the measured gap on average."}}, "run_times": {"this_property": ["Our DFT code, HSE06 single point with band energies (11 atoms, 36 k-points, bands at 6 k-points): 51 s on 16 vCPUs (Intel Xeon)."]}}